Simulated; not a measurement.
{"formula": "YRhAl2", "space_group": "Cmcm", "property": "orbital make-up of the electronic states", "method": {"name": "r²SCAN, with Löwdin's projections of the states", "program": "our DFT code", "known_error": "In our tests on 61 crystals, our DFT code and VASP agreed within 0.05 eV on a centre and 1 point on a share nine times in ten, but another choice of orbitals often changes a share by 10 to 60% of itself, and typically moves a centre by 0.1 eV, or by 0.3 for an early metal's d and 0.7 for a metal's p."}, "notes": ["Our DFT code projects the states on free atoms' orbitals, made orthogonal by Löwdin's method, and our own script averages over energy, so counts and shares are approximate.", "A shell's centre is the mean energy of the middle 80% of its filled states, over all its element's atoms, and its marks are the means around their 10% and 90% points. Its count includes its share of the bonds, so a formally empty shell has one too.", "Energies are from the Fermi level, and states are counted down to −12 eV, or −17 for Y 4d and Al 3p. A shell may have gaps between its marks, so its centre is a mean and needn't be a level. Weight in a distant band can pull a mark far out, and the centre too.", "Densities of states are of both spins, and are converged to about 5%, except beside narrow peaks and in dips. Those at the Fermi level are averaged over about 0.1 eV, so beside a steep edge they take in its tail.", "The rest of the states lies in shells that aren't named, such as most elements' outer s, or in no orbital, as between the atoms. Most metals' empty p shells aren't projected on, so their neighbours' counts and shares take in part of that weight.", "The d shell of Y is wide enough to take in part of the neighbours' states, so its weight in the filled states and at the Fermi level can be too high."], "structure": {"cell": {"a": 4.182, "b": 10.115, "c": 7.116}, "sites": [["Y", "4c", 0, 0.0634, 0.25], ["Rh", "4c", 0, 0.7862, 0.25], ["Al", "8f", 0, 0.3434, 0.0558]], "relaxed_in": "r²SCAN", "starting_structure": "a calculated one from the Open Quantum Materials Database"}, "values": {"filled_shells": {"Y 4d": {"electrons_per_atom": 2.0, "centre_eV": -2.44, "lower_mark_eV": -5.8, "upper_mark_eV": -0.3}, "Rh 4d": {"electrons_per_atom": 8.5, "centre_eV": -2.85, "lower_mark_eV": -4.4, "upper_mark_eV": -1.4}, "Al 3p": {"electrons_per_atom": 2.2, "centre_eV": -2.87, "lower_mark_eV": -6.2, "upper_mark_eV": -0.5}}, "states_at_the_fermi_level_per_eV_per_atom": 0.61, "mean_states_per_eV_per_atom_in_ranges_from_the_fermi_level": {"−1.5 to 0 eV": 0.57, "−0.3 to 0 eV": 0.53, "0 to 0.3 eV": 0.62, "0 to 1.5 eV": 0.38}, "shares_at_the_fermi_level_percent": {"Al 3p": 41, "Y 4d": 33, "Rh 4d": 14, "the rest": 12}, "states_at_the_fermi_level_per_eV_per_atom_of_its_element": {"Y 4d": 0.8, "Rh 4d": 0.35, "Al 3p": 0.49}}, "ground_state": {"method": "r²SCAN", "program": "our DFT code", "energy_above_hull_meV_per_atom": 13, "magnetic_order": "none"}, "notes_on_the_results": {"notes": ["Within 1.5 eV of the Fermi level the density of states, per eV and atom and averaged over about 0.1 eV, is highest (0.67) at −1.20 eV. Within 1.5 eV of the Fermi level it is lowest (0.24) at +0.95 eV."]}, "run_times": {"this_property": ["Our DFT code, r²SCAN single point with density of states (8 atoms, 405 k-points, 2,601-point k-mesh for the density of states): 16 s on 16 vCPUs (AMD EPYC)."]}}